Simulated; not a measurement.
{"formula": "RbCrF3", "space_group": "I4/mcm", "property": "electric field gradients and quadrupole couplings", "method": {"name": "r²SCAN+U (U = 1 eV on Cr)", "program": "dft", "known_error": "In our tests on 74 crystals, none a known magnet or with a U, 83 quadrupole couplings lay typically 10% from the measured ones, but small ones can be far off, and in four salts with nearly degenerate d orbitals Fe's Mössbauer splittings were mostly 1.6 to 3 times too large."}, "notes": ["The gradients are for atoms at rest. Vzz is the tensor's principal value of largest size. A coupling is the size of eQVzz/h, for the isotope's tabulated quadrupole moment Q (Stone, IAEA, INDC(NDS)-0833, 2021). A site's number counts its element's sites in the structure's order.", "The gradients are those of the magnetic state, whose order, uneven filling of the orbitals or slight distortion can give a site a gradient or an asymmetry that the structure's symmetry forbids. Where it makes a site's atoms differ, the largest is given. An NQR line leaves out the hyperfine field of that order, which would split it.", "The remaining notes are on the crystal's structure and ground state.", "In our tests on five chlorides and bromides, the gap in r²SCAN with a U was up to 1.5 eV too narrow. We have tested no fluoride, whose gap may be several eV too narrow.", "r²SCAN+U can choose the wrong magnetic order, or give one to a crystal that really has none."], "caution": "The crystal's structure or ground state is in some doubt; see the notes after the results.", "structure": {"cell": {"a": 6.172, "c": 8.06}, "sites": [["Rb", "4a", 0, 0, 0.25], ["Cr", "4d", 0, 0.5, 0], ["F", "4b", 0, 0.5, 0.25], ["F", "8h", 0.2258, 0.7258, 0]], "relaxed_in": "r²SCAN+U (U = 1 eV on Cr)", "starting_structure": "a calculated one from the Alexandria database"}, "values": {"sites": {"Rb": {"Vzz_1e21_V_per_m2": -0.27, "asymmetry": 0.0, "Vzz_axis": "along c", "isotope": "87Rb", "quadrupole_coupling_size_MHz": 0.869, "highest_NQR_line_MHz": 0.435}, "Cr": {"Vzz_1e21_V_per_m2": -4.29, "asymmetry": 0.03, "isotope": "53Cr", "quadrupole_coupling_size_MHz": 15.5, "highest_NQR_line_MHz": 7.77}, "F1": {"Vzz_1e21_V_per_m2": 8.96, "asymmetry": 0.0}, "F2": {"Vzz_1e21_V_per_m2": 6.93, "asymmetry": 0.1}}}, "ground_state": {"method": "r²SCAN+U", "program": "dft", "energy_above_hull_meV_per_atom": 34, "magnetic_order": "antiferromagnetic"}, "notes_on_the_results": {"notes": ["The remaining notes are on the crystal's structure and ground state.", "The lowest calculated mixture of competing phases rests on the fitted energy of Cr, with which that metal's compounds are usually off by 0.1 eV for each of its atoms, and seldom by over 0.3. Alloys and other metal-rich compounds of Cr are left out in r²SCAN+U, and one of them might lower the mixture.", "The electrons with a U may settle in several states, and this is the lowest that a search found in this cell."]}, "run_times": {"this_property": ["r²SCAN+U single point with electric field gradients (20 atoms, 144 k-points, spin-polarised): 8 s on 16 vCPUs (AMD EPYC)."]}}